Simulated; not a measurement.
{"formula": "KGaPH", "space_group": "P3m1", "property": "refractive index and optical absorption", "method": {"name": "r²SCAN by independent particles, moved to HSE06's gap, without excitons, local fields, phonons or spin–orbit coupling", "program": "dft", "known_error": "In our tests on 54 crystals with direct gaps over 1.2 eV, it missed the refractive index measured below the gap by 3% on average, while Abbe numbers were about a quarter too high, and absorption near the edge was often only half the measured."}, "notes": ["The onsets share the error of HSE06's gap. In our tests on 150 semiconductors to which it gave 1 to 4 eV, HSE06 missed the measured gap by 0.3 eV on average, and was up to about 1 eV too narrow in ionic ones.", "The remaining notes are on the crystal's structure and ground state.", "The gap in r²SCAN is typically 20 to 30% too narrow, by our tests."], "values": {"refractive_index_at_long_wavelengths": 2.41, "electronic_permittivity": 5.81, "refractive_index_at_589_nm": 2.61, "refractive_index_at_589_nm_by_polarisation": {"across c": 2.75, "along c": 2.29}, "birefringence_at_long_wavelengths": 0.342, "birefringence_at_589_nm": 0.461, "abbe_number": 8.2, "onset_of_direct_absorption_at_1_per_μm_eV": 2.78, "onset_above_band_gap_eV": 0.02, "onset_of_direct_absorption_at_10_per_μm_eV": 3.14, "direct_absorption_at_589_nm_per_μm": 0, "efficiency_of_an_ideal_solar_cell_0.5_μm_thick_by_direct_absorption_percent": 7.3}, "structure": {"cell": {"a": 3.924, "c": 5.964}, "sites": [["K", "1a", 0, 0, 0], ["Ga", "1b", "1/3", "2/3", 0.4728], ["P", "1c", "2/3", "1/3", 0.6003], ["H", "1b", "1/3", "2/3", 0.1992]], "relaxed_in": "r²SCAN", "starting_structure": "a calculated one, made by putting other elements into a structure from the Materials Project or the Crystallography Open Database and relaxing it with the learned potential PET-OMat"}, "ground_state": {"method": "r²SCAN", "program": "dft", "energy_above_hull_meV_per_atom": 0, "magnetic_order": "none"}, "notes_on_the_results": {"notes": ["Every transition is moved up by 0.43 eV, which makes the least direct gap 2.77 eV, as in HSE06. That is also its band gap.", "The transition across r²SCAN's least direct gap, at A, is allowed: its Kane energy 2|p|²/m is 12.65 eV, as a mean over polarisations (17 across c and 3.7 along c). That is summed over the 3 transitions within about 0.03 eV of the lowest.", "Some polarisation reaches 1 per μm at 2.77 eV, and at 2.90 eV all of them do, a spread of 0.12 eV. By axis, it is first reached at 2.77 eV across c and 2.90 eV along c.", "Up to 10 eV, the mean ε₂, smoothed by 0.1 eV, has peaks of 16 at 4.7 eV, 12 at 5.4 eV and 6.3 at 7.1 eV.", "Sunlight (AM1.5G) offers 3.4 mA/cm² above the band gap of 2.77 eV, of which a film 500 nm thick on a mirror, with no reflection at its front, absorbs 3.2. With only the radiative loss of a perfect absorber with that gap, a film's efficiency would be 7.3%."]}, "run_times": {"this_property": ["HSE06 single point with band energies (4 atoms, 144 k-points, bands at 2 k-points): 11 s on 16 vCPUs (AMD EPYC).", "r²SCAN single point with independent-particle optics (4 atoms, 240 k-points, 31 bands, k·p interpolation between the k-points): 11 s on 4 vCPUs (AMD EPYC).", "r²SCAN single point with independent-particle optics (4 atoms, 240 k-points, 1 k-point for the optics, 8 empty bands): 4 s on 4 vCPUs (AMD EPYC).", "Together these used 3.9 vCPU-minutes."]}}